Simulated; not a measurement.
{"formula": "EuBe3O4", "space_group": "P-62c", "property": "relaxed structure and formation energy", "method": {"name": "r²SCAN", "program": "dft", "known_error": "On oxides and halides in our tests, it missed measured formation enthalpies by 0.07 eV per atom and volumes by 1% on average. Its competing phases and elements may have used any of our builds. Put on one zero, their energies agreed within 0.13 meV per atom in nine of ten, but about one magnetic run in fifty ended in another state."}, "notes": ["A learned potential took the relaxation's first steps, and DFT finished it. No distortion of lower symmetry was looked for, except any that an order of spins or orbitals brings, so the crystal may be unstable against one.", "The hull is built from a list of measured and predicted phases of these elements, in the same method. Most of those were relaxed by a learned potential and then loosely by DFT, which in a few left the potential's cell as it was.", "A label such as Be1 counts that element's sites, in the structure's order.", "The formation energy is relative to distorted bcc Eu (antiferromagnetic in r²SCAN), hcp Be and O₂ molecules.", "Our list of phases has no other structure of this formula, so none was compared.", "r²SCAN can make the volume of a compound of divalent Eu 5% too small.", "r²SCAN can choose the wrong magnetic order, or give one to a crystal that really has none."], "caution": "Some of these results are doubtful; see the notes after them.", "structure": {"cell": {"a": 4.574, "c": 8.908}, "sites": [["Eu", "2c", "1/3", "2/3", 0.25], ["Be", "2a", 0, 0, 0], ["Be", "4f", "1/3", "2/3", 0.571], ["O", "2d", "2/3", "1/3", 0.25], ["O", "6g", 0.3355, 0, 0]], "relaxed_in": "r²SCAN", "before_relaxation": {"source": "a calculated one, made by putting other elements into a structure from the Materials Project or the Crystallography Open Database and relaxing it with the learned potential PET-OMat", "space_group": "P-62c", "cell": {"a": 4.624, "c": 8.996}, "sites": [["Eu", "2c", "1/3", "2/3", 0.25], ["Be", "2a", 0, 0, 0], ["Be", "4f", "1/3", "2/3", 0.5717], ["O", "2d", "2/3", "1/3", 0.25], ["O", "6g", 0.3351, 0, 0]]}}, "values": {"formation_energy_eV_per_atom": -2.966, "energy_above_hull_meV_per_atom": 25, "cohesive_energy_eV_per_atom": 6.08, "band_gap_eV": 0.69, "gap_is_direct": true, "least_direct_gap_eV": 0.69, "density_g_per_cm3": 5.0, "volume_Å3_per_atom": 10.09, "magnetic_order": "ferromagnetic", "kind_of_order_is_decided_in_this_method": false, "net_moment_μB_per_formula_unit": 7.0, "dimensions_of_bonding": 3, "is_polar": false, "nearest_neighbours_Å": {"Be–O": 1.53, "Eu–O": 2.64}, "neighbours": {"Eu": "9 O (3 at 2.64 and 6 at 2.70 Å)", "Be1": "3 O at 1.53 Å [BeO₃ trigonal plane]", "Be2": "4 O (1 at 1.59 and 3 at 1.65 Å) [BeO₄ tetrahedron, angles 106 to 113°]", "O1": "2 Be at 1.59 Å (180° apart) and 3 Eu at 2.64 Å", "O2": "3 Be (1 at 1.53 and 2 at 1.65 Å) and 2 Eu at 2.70 Å"}, "shortest_distances_of_other_pairs_Å": {"Be–Be": 2.72, "Eu–Be": 2.86}, "lowest_mixture_of_other_formulas": [{"formula": "BeO", "space_group": "P6_3mc", "share_of_atoms": 0.75, "formation_energy_eV_per_atom": -2.978, "structure_is_from": "the Materials Project"}, {"formula": "EuO", "space_group": "Fm-3m", "share_of_atoms": 0.25, "formation_energy_eV_per_atom": -3.03, "structure_is_from": "the Materials Project"}], "energy_above_that_mixture_meV_per_atom": 25}, "notes_on_the_results": {"notes": ["Through its 9 O, Eu shares faces with 2 Be, edges with 6 Be, and corners with 12 Eu and 6 Be. Through its 3 O, Be1 shares corners with 6 Eu and 6 Be (Be–O–Be 117°). Through its 4 O, Be2 shares a face with 1 Eu, edges with 3 Eu, and corners with 7 Be (Be–O–Be 117 to 180°).", "The relaxed crystal is itself among the listed phases, one built by analogy with a form of SrBe₃O₄.", "The magnetic order is undecided, since the lowest states are too close to rank with confidence.", "The gap depends on the order: in r²SCAN and on the same k-points, another state, with opposed spins and no net moment, has a gap that is 0.07 eV wider.", "The band gap is direct, at Γ. Both edges of the gap belong to the majority spin. r²SCAN puts europium's filled 4f states too high, so the real gap may be much wider than r²SCAN's."]}, "run_times": {"relaxation_and_ground_state": ["The learned potential PET-OMat, first guess at the structure, which DFT may not use (16 atoms): 13 s on 4 vCPUs (AMD EPYC).", "r²SCAN single point, 6 runs (16 atoms, spin-polarised): from 22 s (196 k-points, light settings) to 54 s (384 k-points) on 4 vCPUs (Intel Xeon), summing to 3.1 min.", "r²SCAN single point, 7 runs (spin-polarised): from 22 s (32 atoms, 98 k-points, light settings) to 1.8 min (64 atoms, 96 k-points) on 16 vCPUs, summing to 6.0 min.", "r²SCAN relaxation (16 atoms, 196 k-points, spin-polarised, 5 steps): 13 s on 16 vCPUs (Intel Xeon).", "r²SCAN single point with band energies, 2 runs (16 atoms, 384 k-points, spin-polarised): 13 s (bands at 16 k-points) and 23 s (bands at 76 k-points) on 16 vCPUs (Intel Xeon).", "Together these used 2.0 vCPU-hours."]}}